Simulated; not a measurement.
{"formula": "FeF2·2H2O", "space_group": "C2/m", "property": "relaxed structure and formation energy", "method": {"name": "r²SCAN+U+rVV10 (U = 2.5 eV on Fe)", "program": "dft", "known_error": "On molecular and organic crystals with hydrogen in our tests, none with a Hubbard U, it put 14 formation energies 0.1 eV per atom below their measured enthalpies, and made volumes 5% too small, on average. Its competing phases and elements may have used any of our builds. Put on one zero, their energies agreed within 0.13 meV per atom in nine of ten, but about one magnetic run in fifty ended in another state."}, "notes": ["A learned potential took the relaxation's first steps, and DFT finished it. No distortion of lower symmetry was looked for, except any that an order of spins or orbitals brings, so the crystal may be unstable against one.", "The hull is built from a list of measured and predicted phases of these elements, in the same method. Most of those were relaxed by a learned potential and then loosely by DFT, which in a few left the potential's cell as it was.", "The energies of the metals with a U, and of O₂, F₂ and Cl₂, each have a shift that is fitted to measured formation enthalpies.", "In our tests on fluorides of Cr and Co, the method favoured the metal's higher valence by about 0.2 eV per metal atom, which bears on the energy above the hull.", "The formation energy leaves out zero-point energy, which matters with so much hydrogen.", "The formation energy is relative to Fe's fitted energy, O₂'s fitted energy, H₂ molecules and F₂'s fitted energy.", "Our list of phases has no other structure of this formula, so none was compared.", "Its gap is called direct or indirect in the zone of the magnetic cell, which is twice as large as the crystal's primitive cell and folds its bands.", "In our tests on oxides, the gap in r²SCAN with a U missed measured ones by 0.5 eV on average, and was about as often too wide as too narrow.", "r²SCAN+U+rVV10 can choose the wrong magnetic order, or give one to a crystal that really has none."], "caution": "Some of these results are doubtful; see the notes after them.", "values": {"formation_energy_eV_per_atom": -1.571, "energy_above_hull_meV_per_atom": 0, "band_gap_eV": 3.13, "gap_is_direct": true, "least_direct_gap_eV": 3.13, "density_g_per_cm3": 2.81, "volume_Å3_per_atom": 8.51, "magnetic_order": "antiferromagnetic", "kind_of_order_is_decided_in_this_method": true, "net_moment_μB_per_formula_unit": 0.0, "dimensions_of_bonding": 1, "is_polar": false, "nearest_neighbours_Å": {"O–H": 0.98, "H–F": 1.72, "Fe–F": 2.06}, "neighbours": {"Fe": "4 F (2 at 2.06 and 2 at 2.13 Å) and 2 O at 2.08 Å [FeF₄O₂ octahedron, angles 81 to 99°]", "O": "2 H at 0.98 Å (108° apart) and 1 Fe at 2.08 Å", "H": "1 O at 0.98 Å, facing 1 F at 1.72 Å (O–H···F 167°)", "F": "2 H at 1.72 Å (bonded to other atoms) and 2 Fe at 2.06 and 2.13 Å (Fe–F–Fe 99°)"}, "shortest_distances_of_other_pairs_Å": {"Fe–Fe": 3.18}, "lowest_mixture_of_other_formulas": [{"formula": "H2O", "space_group": "R-3", "share_of_atoms": 0.667, "formation_energy_eV_per_atom": -1.085, "structure_is_from": "the Materials Project"}, {"formula": "FeF2", "space_group": "P4_2/mnm", "share_of_atoms": 0.333, "formation_energy_eV_per_atom": -2.537, "structure_is_from": "the Materials Project"}], "energy_above_that_mixture_meV_per_atom": -3}, "structure": {"cell": {"a": 6.292, "b": 7.805, "c": 3.176, "beta": 100.72}, "sites": [["Fe", "2a", 0, 0, 0], ["O", "4g", 0, 0.2666, 0], ["H", "8j", 0.1044, 0.3406, 0.1807], ["F", "4i", 0.2208, 0, 0.5969]], "relaxed_in": "r²SCAN+U+rVV10 (U = 2.5 eV on Fe)", "before_relaxation": {"source": "a calculated one, made by putting other elements into a structure from the Materials Project or the Crystallography Open Database and relaxing it with the learned potential PET-OMat", "space_group": "C2/m", "cell": {"a": 6.707, "b": 7.824, "c": 3.27, "beta": 106.26}, "sites": [["Fe", "2a", 0, 0, 0], ["O", "4g", 0, 0.2664, 0], ["H", "8j", 0.1109, 0.3417, 0.1718], ["F", "4i", 0.2168, 0, 0.6244]]}}, "notes_on_the_results": {"notes": ["Through its 2 O and 4 F, Fe shares edges with 2 Fe.", "The strongest bonds, judged by their lengths, form chains, and the shortest contact between those is H–F at 1.72 Å. Between atoms other than H it is O–F at 2.68 Å.", "The relaxed crystal is itself among the listed phases, one from OQMD.", "Occupations of the d shells' natural orbitals, out of 1 for each spin, with U = 2.5 eV on Fe: Fe, majority 1.00 × 4, 0.99 and minority 0.99, 0.09, 0.07, 0.03, 0.02.", "The electrons with a U may settle in several states, and this is the lowest that a search found in this cell."]}, "run_times": {"relaxation_and_ground_state": ["r²SCAN+U+rVV10 single point, 17 runs: from 7 s (9 atoms, 90 k-points, light settings) to 17 s (9 atoms, 240 k-points, spin-polarised, light settings) on 4 vCPUs (Intel Xeon), summing to 3.8 min.", "r²SCAN+U+rVV10 single point, 7 runs (spin-polarised, light settings): from 5 s to 12 s (both of those: 18 atoms, 48 k-points) on 16 vCPUs, summing to 53 s.", "r²SCAN+U+rVV10 search for the lowest filling of the orbitals, 2 runs (spin-polarised, light settings): 19 s (18 atoms, 20 k-points) and 36 s (9 atoms, 36 k-points) on 4 vCPUs (Intel Xeon).", "r²SCAN+U+rVV10 relaxation, 6 runs (spin-polarised): from 6 s (18 atoms, 60 k-points, 2 steps) to 51 s (18 atoms, 56 k-points, 11 steps) on 16 vCPUs, summing to 95 s.", "r²SCAN+U+rVV10 single point with band energies, 2 runs (18 atoms, 240 k-points, spin-polarised): 6 s (bands at 5 k-points) and 12 s (bands at 135 k-points) on 16 vCPUs (AMD EPYC).", "Together these used 63 vCPU-minutes."]}}